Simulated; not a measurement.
{"formula": "ScAl3N4", "space_group": "Cm", "property": "large polarons", "method": {"name": "r²SCAN, by Fröhlich's model and Feynman's solution of it, from the band masses, the Born charges and the vibrations at Γ", "program": "dft", "known_error": "In our tests on six simple semiconductors and halides, the electrons' coupling lay within 20% of the value that follows from measurements in five (listed by Devreese, arXiv:cond-mat/0004497) and was half of it in CuCl (whose measured phonon we took from memory), and holes, edges of d or f bands and compounds of Pb, Bi or Po weren't tested."}, "notes": ["Masses are in electron masses, at the polar phonons' energy from each band edge, and α is the Fröhlich coupling. The model leaves out short-range forces, which can trap a carrier whatever its α.", "Here k is in the reciprocal vectors of the cell that is given.", "The remaining notes are on the crystal's structure and ground state.", "The gap in r²SCAN is typically 20 to 30% too narrow, by our tests."], "values": {"electron_frohlich_coupling": 0.692, "electron_polaron_binding_meV": 72, "electron_polaron_mass_m_e": 0.38, "hole_frohlich_coupling": null, "hole_polaron_binding_meV": null, "hole_polaron_mass_m_e": null, "mean_longitudinal_polar_phonon_meV": 104}, "structure": {"cell": {"a": 11.564, "b": 3.205, "c": 5.596, "beta": 118.94}, "sites": [["Sc", "2a", 0, 0, 0], ["Al", "2a", 0.2402, 0, 0.8994], ["Al", "2a", 0.4946, 0, 0.4882], ["Al", "2a", 0.7479, 0, 0.4151], ["N", "2a", 0.052, 0, 0.6956], ["N", "2a", 0.3007, 0, 0.2941], ["N", "2a", 0.5628, 0, 0.2479], ["N", "2a", 0.7946, 0, 0.7943]], "relaxed_in": "r²SCAN", "starting_structure": "an ordered model of a disordered alloy, made by putting other elements into a structure from the Materials Project or the Crystallography Open Database and relaxing it with the learned potential PET-OMat"}, "ground_state": {"method": "r²SCAN", "program": "dft", "energy_above_hull_meV_per_atom": 157, "magnetic_order": "none"}, "notes_on_the_results": {"notes": ["ε∞ is 4.81 and ε₀ is 9.64, and 1/ε∞ − 1/ε₀, as a mean over directions, is 0.104. The longitudinal polar modes that screen most lie at about 106 meV.", "Electrons, at Γ: the conductivity mass is 0.34, and α uses ⟨√m⟩² = 0.34. Summed over the polar modes, α is 0.69, and with a mean phonon of 104 meV the length √(ħ/2mω) is 10.4 Å. The polaron is bound by 72.3 meV, and its mass is 0.38.", "Holes, at a point near k = (0, 0.46, 0.5): the conductivity mass is 3.7, and α uses ⟨√m⟩² = 4.8. Summed over the polar modes, α is 2.65, and with a mean phonon of 103 meV the length √(ħ/2mω) is 2.8 Å. The polaron is bound by 284 meV, and its mass is 7.8. With the band's anisotropy, the coupling is taken to add to the polaron's mass as α = 3.43 would in a round band. By direction and band, the masses run from about 1.7 to 25 or more, so one mass stands for them only roughly. The polaron's binding and mass are unsure, and α is rough, since the length is too short for a model that treats the crystal as a continuum. None of these numbers for the holes counts as a value, since in r²SCAN another valley at a point near k = (0, 0.07, 0.5), or a flat stretch of the band, lies within 0.05 eV of their edge, and the model leaves that out."]}, "run_times": {"this_property": ["r²SCAN DFPT Γ-point phonons, permittivity and Born charges with their ground state (8 atoms, 96 k-points, further k-points of its own for the field's response): 12 s on 16 vCPUs (AMD EPYC).", "r²SCAN single point with band energies, 6 runs (8 atoms, 96 k-points): from 6 s (bands at 1 k-point) to 11 s (bands at 197 k-points) on 4 vCPUs (AMD EPYC), summing to 45 s.", "Together these used 6.2 vCPU-minutes."]}}